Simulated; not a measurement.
{"formula": "Zn2Sb", "space_group": "C2/m", "property": "relaxed structure and formation energy", "method": {"name": "r²SCAN", "program": "dft", "known_error": "On compounds other than oxides and halides in our tests, it missed measured formation enthalpies by 0.06 eV per atom and volumes by 1.6% on average. Its competing phases and elements may have used any of our builds. Put on one zero, their energies agreed within 0.13 meV per atom in nine of ten, but about one magnetic run in fifty ended in another state."}, "notes": ["A learned potential took the relaxation's first steps, and DFT finished it. No distortion of lower symmetry was looked for, except any that an order of spins or orbitals brings, so the crystal may be unstable against one.", "The values with spin–orbit coupling rest on a further run, with no atom moved. All the others leave it out.", "The hull is built from a list of measured and predicted phases of these elements, in the same method. Most of those were relaxed by a learned potential and then loosely by DFT, which in a few left the potential's cell as it was.", "The states at the Fermi level are averaged over about 0.1 eV.", "A label such as Zn1 counts that element's sites, in the structure's order.", "The formation energy is relative to hcp Zn and rhombohedral Sb.", "Our list of phases has no other structure of this formula, so none was compared."], "caution": "Some of these results are doubtful; see the notes after them.", "structure": {"cell": {"a": 12.971, "b": 3.468, "c": 5.861, "beta": 115.07}, "sites": [["Zn", "4i", 0.0821, 0, 0.2361], ["Zn", "4i", 0.2433, 0, 0.6702], ["Sb", "4i", 0.3968, 0, 0.1684]], "relaxed_in": "r²SCAN", "before_relaxation": {"source": "a calculated one from the Alexandria database", "space_group": "C2/m", "cell": {"a": 13.051, "b": 3.537, "c": 5.856, "beta": 114.84}, "sites": [["Zn", "4i", 0.0813, 0, 0.238], ["Zn", "4i", 0.2458, 0, 0.6743], ["Sb", "4i", 0.3988, 0, 0.1791]]}}, "values": {"formation_energy_eV_per_atom": 0.107, "energy_above_hull_meV_per_atom": 157, "cohesive_energy_eV_per_atom": 1.72, "band_gap_eV": 0.0, "states_at_fermi_level_per_eV_per_atom": 0.32, "unenhanced_sommerfeld_coefficient_mJ_per_K2_per_mol_of_atoms": 0.76, "density_g_per_cm3": 7.02, "volume_Å3_per_atom": 19.9, "magnetic_order": "none", "formation_energy_with_spin_orbit_eV_per_atom": 0.108, "band_gap_with_spin_orbit_eV": 0.0, "states_at_fermi_level_with_spin_orbit_per_eV_per_atom": 0.32, "dimensions_of_bonding": 3, "is_polar": false, "nearest_neighbours_Å": {"Zn–Zn": 2.52, "Zn–Sb": 2.75}, "neighbours": {"Zn1": "4 Zn (1 at 2.52, 1 at 2.68 and 2 at 2.72 Å) and 4 Sb (2 at 2.85 and 2 at 3.04 Å)", "Zn2": "5 Zn (1 at 2.52, 2 at 2.70 and 2 at 2.72 Å) and 3 Sb (1 at 2.75 and 2 at 2.94 Å)", "Sb": "7 Zn at 2.75 to 3.04 Å"}, "shortest_distances_of_other_pairs_Å": {"Sb–Sb": 3.47}, "lowest_mixture_of_other_formulas": [{"formula": "ZnSb", "space_group": "Pnnm", "share_of_atoms": 0.667, "formation_energy_eV_per_atom": -0.075, "structure_is_from": "OQMD"}, {"formula": "Zn", "share_of_atoms": 0.333}], "energy_above_that_mixture_meV_per_atom": 157}, "notes_on_the_results": {"notes": ["In a separate calculation of its elastic constants at 0 K, a strain lowered the structure's energy, so it came out mechanically unstable. These values are for it undistorted.", "The ZnSb in the mixture lies 3 meV per atom below a measured form, which is in space group Pbca (COD 9008882).", "No lower state came from starting with parallel spins."]}, "run_times": {"relaxation_and_ground_state": ["The learned potential PET-MAD, first guess at the structure, which DFT may not use (6 atoms): 12 s on 4 vCPUs (Intel Xeon).", "r²SCAN single point, 5 runs (6 atoms): from 12 s (288 k-points, light settings) to 31 s (784 k-points) on 4 vCPUs (Intel Xeon), summing to 93 s.", "r²SCAN relaxation, 2 runs (6 atoms): 9 s (384 k-points, 6 steps) and 13 s (784 k-points, 5 steps) on 16 vCPUs (Intel Xeon).", "r²SCAN single point with band energies (6 atoms, 384 k-points, bands at 483 k-points): 15 s on 16 vCPUs (Intel Xeon).", "r²SCAN single point with density of states (6 atoms, 225 k-points, 1,800-point k-mesh for the density of states): 5 s on 16 vCPUs (Intel Xeon).", "r²SCAN+SOC single point with density of states (6 atoms, 225 k-points, 1,800-point k-mesh for the density of states): 36 s on 16 vCPUs (Intel Xeon).", "Together these used 28 vCPU-minutes."]}}